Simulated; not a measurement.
{"formula": "Ca2AgSbS4", "space_group": "Fmm2", "property": "point defect", "of": {"defect": "Sb vacancy"}, "method": {"name": "r²SCAN supercell at one k-point, searched from several starting structures in PBEsol, corrected for its size, and set against HSE06's band edges", "program": "VASP 6.6.1, with our DFT code for the band edges and the permittivity, and pydefect 0.10.1 for the correction"}, "notes": ["Charges from +3 to −3 were calculated, in a supercell of 48 atoms whose images lie 10.6 Å apart. There, at one mean-value k-point, away from Γ, VASP relaxed 29 defect structures with PBEsol, and then, with r²SCAN, the best at each charge that the defect held. A relaxation stops, often at its first step in the second functional, once it is predicted to gain under 4 meV more in the first or 8 meV in the second, and that gain is counted. One that runs out of steps may have up to 50 meV left. The size correction (after Kumagai and Oba) uses a static permittivity taken as 14 to over 200 by axis. In our DFT code's perturbation theory with r²SCAN a polar vibration is too near zero in frequency to fix the permittivity, and that vibration is taken as real and very soft.", "The band edges are HSE06's, by our DFT code, 1.5 eV apart. Aligned by the mean electrostatic potential, HSE06's valence-band top lies 0.26 eV below r²SCAN's, and its conduction-band bottom 0.09 eV above r²SCAN's, whose gap is 1.14 eV with the supercell's settings. These values leave out spin–orbit coupling, which narrows the ground state's gap by 0.08 eV. Unless it is said below, a deep level stays put while those edges move, so its depth changes by that edge's shift.", "The remaining notes are on the crystal's structure and ground state.", "r²SCAN puts Cu's and Ag's filled d levels too high, so such a compound's gap is typically 0.6 to 1.1 eV too narrow, and can close."], "caution": "Some of these results are doubtful; see the notes after them.", "structure": {"cell": {"a": 7.994, "b": 11.362, "c": 8.059}, "sites": [["Ag", "4a", 0, 0, 0], ["Ca", "8b", 0.25, 0.25, 0.2162], ["Sb", "4a", 0, 0, 0.4883], ["S", "8c", 0, 0.2444, 0.4684], ["S", "8d", 0.2283, 0, 0.6943]], "relaxed_in": "r²SCAN", "starting_structure": "a calculated one from the Alexandria database"}, "values": {"stable_charges": null, "transition_levels": null, "formation_energy_with_fermi_level_at_valence_band_top_eV": null, "formation_energy_with_fermi_level_in_mid_gap_eV": null}, "ground_state": {"method": "r²SCAN", "program": "our DFT code", "energy_above_hull_meV_per_atom": 13, "magnetic_order": "none"}, "notes_on_the_results": {"notes": ["The defect's levels aren't settled, since at a charge of −2 the whole cell rearranged. Started from the same rearrangement, the perfect supercell falls by 0.28 eV in PBEsol, so at the search's rough settings the crystal itself isn't stable.", "The study goes on without counting those runs of the defect, so none of the numbers below is settled. That leaves no calculated state at a charge of −2, though one there may be stable. It may lie far lower, so any formation energy below may be far too high, and any charge beyond those that were calculated is a guess. Started from the distortion around one of the defect's states, the perfect supercell falls by 0.28 eV in PBEsol, and each state's energy may hold a gain of that kind. As the Fermi level rises through the gap, the defect's charge goes from 0 to −1, then −2, then −3. (0/−1) isn't settled: at a charge of 0, a further hole may well be held like the one before it, but this method can't show by how much. (−1/−2) isn't settled: at a charge of −1, a further hole may well be held like the one before it, but this method can't show by how much. (−2/−3) isn't settled: at a charge of −2, a state that holds its hole may be missing. It isn't known whether the defect can turn positive.", "At a charge of −3, its 4 nearest S (at first 2.47 to 2.78 Å away) move about 0.35 Å outwards.", "Formation energy, not settled: −1.46 eV with the Fermi level in mid-gap (0.75 eV or less at the valence-band top and −3.71 eV at the conduction-band bottom), under the conditions of growth that favour the defect most, with a chemical potential, counted from the element at 0 K, of −0.81 eV for Sb, in equilibrium with solid AgSbS₂ from the Materials Project and solid AgS₂ (structure by analogy). Under the conditions that favour it least, it costs 0.81 eV more. Where the energy is below zero, the defect would form until it had moved the Fermi level. These energies put the crystal 13 meV per atom above its competing phases of other formulas, which is within the functional's error, so it is taken as level with them, which narrows the chemical potentials' range or fixes them.", "At a charge of +1, −1 and −2 at least one starting structure didn't settle, or rearranged the whole cell, and is left out. At a charge of −1 or above, the vacancy's holes can bond the anions around it in many ways. So further starting structures brought those anions together, or moved one towards the empty site. The most promising new structures, if any, were also relaxed in r²SCAN, and count where it finds them clearly lower. A still lower one isn't ruled out.", "These further numbers aren't settled. A state at a charge of −2 isn't counted, since the whole cell rearranged. If it is counted, then by r²SCAN's own states, at +3, +2, +1, 0, −1, −2 and −3, (0/−1) lies 1.38 eV inside the valence band, (−2/−3) lies 0.37 eV inside the valence band, (−1/−2) lies 0.36 eV inside the valence band and the uncounted state at a charge of −2 misses being stable by 0.37 eV. A carrier in a wide orbital is counted from its band edge there, and moves with it from r²SCAN to HSE06. The energy of so spread a hole depends on the cell. At its one k-point, the perfect crystal's highest filled level lies 0.70 eV below the valence-band top. A rearranged cell's energy may include the 0.28 eV that the perfect supercell gains too."], "on_the_method": {"known_error": "This sort of defect wasn't checked systematically, but donors' levels deeper than 0.1 eV were 0.4 eV from measured ones on average, and anion vacancies' 0.6 eV; formation energies were 0.5 eV off for Schottky and Frenkel pairs, nearly all in halides, and a like calculation of neutral oxygen vacancies was 0.8 eV off."}}, "run_times": {"this_property": ["Our DFT code, r²SCAN single point (8 atoms, 4×4×4 k-mesh): 10 s on 4 vCPUs (Intel Xeon).", "Our DFT code, HSE06 single point with band energies (8 atoms, 75 k-points, bands at 6 k-points): 61 s on 16 vCPUs (AMD EPYC).", "Our DFT code, r²SCAN single point with band energies (8 atoms, 5×5×5 k-mesh, bands at 4 k-points): 12 s on 4 vCPUs (Intel Xeon).", "Our DFT code, r²SCAN DFPT Γ-point phonons, permittivity and Born charges with their ground state (8 atoms, 128 k-points, 432-point k-mesh for the density and further k-points of its own for the field's response): 87 s on 16 vCPUs (AMD EPYC).", "Our DFT code, r²SCAN DFPT Γ-point phonons with their ground state (8 atoms, 576 k-points): 66 s on 16 vCPUs (AMD EPYC).", "pydefect, finite-size charge corrections, 34 runs: 2 to 4 s each on 4 vCPUs, summing to 99 s.", "Its runs, timed or not, include those on the perfect crystal, and any on an element, but not those behind its hull of competing phases."]}}